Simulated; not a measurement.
{"formula": "Ba4Bi2O", "space_group": "I4mm", "property": "Seebeck coefficient against doping and temperature", "of": {"carriers": "holes"}, "method": {"name": "Boltzmann equation at a constant relaxation time, on HSE06's bands with spin–orbit coupling, as our own script fitted them to its levels and r²SCAN's", "program": "The DFT code and BoltzTraP2 26.3.1", "known_error": "In our tests on 16 doped crystals with gaps under 1 eV in r²SCAN, it missed 66 measured coefficients by 20 μV/K in the median, and nine in ten by under 70. Our checks add no k-points between the lines that a note describes, so a value can occasionally be off by several times what they show, above all where many bands cross near an edge, as in a supercell."}, "notes": ["Each mass is that of one parabolic band with as many holes and the same conductivity or Seebeck coefficient. Those are of the holes alone, and count the undoped crystal's own among them.", "While one sign of carrier conducts, the coefficient depends on how the relaxation time changes with energy, and not on its length. The second set of values has scattering in proportion to the density of states, which in doped crystals missed measurements by more, nearly always falling short, and sometimes had the wrong sign.", "The highest power factor is sought among the dopings of 10¹⁷ to 10²¹ per cm³ that give the coefficient the carriers' own sign, and leave the Fermi level within 0.5 eV of the gap.", "Doping only moves the Fermi level in the static crystal's bands, which is crude at 10²¹ per cm³. Phonon drag and polarons are left out, and whether the crystal can be so doped or so heated isn't calculated.", "The remaining notes are on the crystal's structure and ground state.", "The ground state's two gaps alone don't show whether spin–orbit coupling has inverted the bands.", "Without spin–orbit coupling, the gap in r²SCAN+rVV10 of a compound of Pb, Bi or Po can be far wider than the real one, as it is in PbTe and Bi₂Te₃.", "With spin–orbit coupling a gap in r²SCAN+rVV10 is usually too narrow, unless the bands are inverted, so it needn't be nearer the real one than the gap without."], "caution": "Some of these results are doubtful; see the notes after them.", "structure": {"cell": {"a": 5.26, "c": 18.766}, "sites": [["Ba", "2a", 0, 0, 0], ["Ba", "2a", 0, 0, 0.3436], ["Ba", "4b", 0, 0.5, 0.1632], ["Bi", "2a", 0, 0, 0.5276], ["Bi", "2a", 0, 0, 0.8023], ["O", "2a", 0, 0, 0.144]], "relaxed_in": "r²SCAN+rVV10", "starting_structure": "a calculated one from the Materials Project"}, "values": {"net_doping_per_cm3": [1e+18, 1e+19, 1e+20, 1e+21], "seebeck_coefficient_microvolt_per_K": {"300 K": [325, 151, 38, null], "600 K": [414, 234, 78, null], "900 K": [194, 280, 120, null]}, "seebeck_coefficient_with_scattering_by_density_of_states_microvolt_per_K": {"300 K": [262, 91, 10, null], "600 K": [344, 167, 25, null], "900 K": [133, 209, 50, null]}, "seebeck_coefficient_by_axis_microvolt_per_K": {"a": {"300 K": [326, 151, 38, null], "600 K": [415, 235, 78, null], "900 K": [210, 280, 119, null]}, "c": {"300 K": [308, 125, null, null], "600 K": [345, 198, 104, null], "900 K": [-202, 246, 196, null]}}, "conductivity_over_relaxation_time_1e18_per_ohm_m_s": {"300 K": [0.16, 1.5, 9.7, null], "600 K": [0.13, 1.2, 8.6, null], "900 K": [0.23, 1.0, 7.4, null]}, "conductivity_over_relaxation_time_by_axis_1e18_per_ohm_m_s": {"a": {"300 K": [0.24, 2.2, 14, null], "600 K": [0.2, 1.8, 13, null], "900 K": [0.33, 1.5, 11, null]}, "c": {"300 K": [0.013, 0.11, null, null], "600 K": [0.0083, 0.07, 0.31, null], "900 K": [0.028, 0.056, 0.37, null]}}, "undoped_seebeck_coefficient_microvolt_per_K": {"300 K": 105, "600 K": 64, "900 K": 39}, "undoped_seebeck_coefficient_with_scattering_by_density_of_states_microvolt_per_K": {"300 K": 15, "600 K": -1, "900 K": 5}, "undoped_seebeck_coefficient_by_axis_microvolt_per_K": {"a": {"300 K": 135, "600 K": 88, "900 K": 62}, "c": {"300 K": -455, "600 K": -374, "900 K": -326}}, "undoped_conductivity_over_relaxation_time_1e18_per_ohm_m_s": {"300 K": 8.2e-05, "600 K": 0.024, "900 K": 0.2}, "undoped_conductivity_over_relaxation_time_by_axis_1e18_per_ohm_m_s": {"a": {"300 K": 0.00012, "600 K": 0.035, "900 K": 0.29}, "c": {"300 K": 1.2e-05, "600 K": 0.0039, "900 K": 0.035}}, "undoped_carriers_of_each_sign_per_cm3": {"300 K": 270000000000000.0, "600 K": 1e+17, "900 K": 1.1e+18}, "fermi_level_below_the_valence_band_top_eV": {"300 K": [-0.03, 0.05, 0.21, null], "600 K": [-0.13, 0.0, 0.19, null], "900 K": [-0.21, -0.07, 0.16, null]}, "conductivity_mass_in_electron_masses": {"300 K": [0.17, 0.19, 0.29, null], "600 K": [0.22, 0.23, 0.33, null], "900 K": [0.28, 0.29, 0.38, null]}, "seebeck_mass_in_electron_masses": {"300 K": [0.27, 0.28, 0.27, null], "600 K": [0.29, 0.3, 0.29, null], "900 K": [0.31, 0.31, 0.32, null]}, "highest_power_factor_over_relaxation_time_1e10_W_per_m_K2_s": {"300 K": 3.5, "600 K": 7.9, "900 K": 12}, "doping_at_that_power_factor_per_cm3": {"300 K": 1e+19, "600 K": 3e+19, "900 K": 5e+19}, "seebeck_coefficient_at_that_power_factor_microvolt_per_K": {"300 K": 130, "600 K": 160, "900 K": 167}, "gap_of_these_bands_eV": 0.49}, "ground_state": {"method": "r²SCAN+rVV10", "program": "dft", "energy_above_hull_meV_per_atom": 0, "magnetic_order": "none"}, "notes_on_the_results": {"notes": ["The bands are r²SCAN's, corrected by a fit to HSE06's own levels at 55 k-points. Near the edges the fit misses a point that is left out of it by about 16 meV, on average.", "The bands have a gap of 0.49 eV, against a gap of 0.37 eV in r²SCAN with spin–orbit coupling.", "Within 0.3 eV of their top, the valence bands have maxima at the zone-boundary point k = (0, 0, 1) (one valley). Here k is in the reciprocal axes of the conventional cell. Valleys with a barrier of under 15 meV between them count as one. Where two bands cross, the interpolation can make the crossing look like a valley.", "The sums count the calculated bands' states within 1.2 eV of the band edges, with BoltzTraP2's limit on the Fermi function's argument (fd._FD_XMAX) set to 60. For the second set, our script finds the mean squared velocity at each energy in bins of 0.005 meV, on up to eight randomly shifted k-meshes.", "BoltzTraP2 interpolated the bands from 209 k-points that symmetry leaves distinct, and misses further points near the edges by about 3 meV. The crystal's lattice planes lie up to 9.4 Å apart, so each k-point near a band edge was put on a line of 12 across the zone, at right angles to those planes. As a check, the sums were repeated with lines of half as many, and with a Fourier series that is smoother from one line to the next, each time with other random shifts. That changes the given tables of Seebeck coefficients and conductivities by 5% or less, with a coefficient's size taken as at least 86 μV/K and at most 500. The values along an axis are null wherever it conducts under 2% as well as the best, since the fit's errors of a few meV can exceed the bands' own dispersion along it.", "The undoped crystal's own electrons and holes change the coefficient by 10 μV/K or more up to 10¹⁸ per cm³ at 600 K and up to 10¹⁸ at 900 K, and the second set's often at heavier doping and lower temperature too. Those values hang on the gap, and on giving electrons and holes the same relaxation time.", "The undoped values hang on the gap, and the coefficient above all on the assumption that electrons and holes have the same relaxation time. At 600 K the two sets disagree even in its sign, so the bands alone don't settle it. At 300 K they hold only for a perfect crystal, since a real one's defects can outnumber so few carriers.", "A Seebeck coefficient is also null where the Fermi level would lie over 0.5 eV beyond the gap, which wasn't calculated.", "The values without an axis are for grains of all orientations side by side. It can conduct under 5% as well along c as it does at best, so the coefficient there is of little use, and a few carriers of the other sign can set it."]}, "run_times": {"this_property": ["r²SCAN single point, 2 runs (7 atoms): 6 s (36 k-points) and 18 s (147 k-points) on 4 vCPUs (Intel Xeon).", "r²SCAN single point with band energies, 2 runs (7 atoms, 100 k-points): 8 s (bands at 3 k-points) and 15 s (bands at 59 k-points) on 4 vCPUs.", "r²SCAN+SOC single point with band energies, 5 runs (7 atoms, 64 k-points): from 11 s (bands at 20 k-points) to 48 s (bands at 113 k-points) on 16 vCPUs, summing to 2.1 min.", "r²SCAN+SOC single point with band energies, 3 runs (7 atoms, 64 k-points): from 28 s (bands at 6 k-points) to 50 s (bands at 7 k-points) on 4 vCPUs (Intel Xeon), summing to 1.8 min.", "Gaussian-process model of a hybrid's correction to the bands, 4 runs: 1 to 2 s each on 4 vCPUs (Intel Xeon), summing to 5 s.", "HSE06+SOC single point with band energies, 3 runs (7 atoms, 25 k-points, light settings): from 4.2 min (bands at 19 k-points) to 5.6 min (bands at 15 k-points) on 16 vCPUs, summing to 14 min.", "BoltzTraP2, band interpolation and Boltzmann transport, 3 runs (7 atoms, 18 bands): from 18 s (209 irreducible k-points) to 25 s (177 irreducible k-points) on 4 vCPUs (AMD EPYC), summing to 66 s.", "BoltzTraP2, band interpolation and search for valleys (7 atoms, 18 bands, 102 irreducible k-points): 7 s on 4 vCPUs (AMD EPYC).", "Together these used 4.7 vCPU-hours."]}}